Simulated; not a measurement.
{"formula": "Ta2NbIn", "space_group": "P4/mmm", "property": "orbital make-up of the electronic states", "method": {"name": "r²SCAN, with Löwdin's projections of the states", "program": "our DFT code", "known_error": "In our tests on 61 crystals, our DFT code and VASP agreed within 0.05 eV on a centre and 1 point on a share nine times in ten, but another choice of orbitals often changes a share by 10 to 60% of itself, and typically moves a centre by 0.1 eV, or by 0.3 for an early metal's d and 0.7 for a metal's p."}, "notes": ["Our DFT code projects the states on free atoms' orbitals, made orthogonal by Löwdin's method, and our own script averages over energy, so counts and shares are approximate.", "A shell's centre is the mean energy of the middle 80% of its filled states, over all its element's atoms, and its marks are the means around their 10% and 90% points. Its count includes its share of the bonds, so a formally empty shell has one too.", "Energies are from the Fermi level, and states are counted down to −17 eV. A shell may have gaps between its marks, so its centre is a mean and needn't be a level. Weight in a distant band can pull a mark far out, and the centre too.", "Densities of states are of both spins, and are converged to about 5%, except beside narrow peaks and in dips. Those at the Fermi level are averaged over about 0.1 eV, so beside a steep edge they take in its tail.", "The rest of the states lies in shells that aren't named, such as most elements' outer s, or in no orbital, as between the atoms. Most metals' empty p shells aren't projected on, so their neighbours' counts and shares take in part of that weight.", "These states are calculated without spin–orbit coupling, which would split In 5p and Ta 5d."], "values": {"filled_shells": {"Ta 5d": {"electrons_per_atom": 3.9, "centre_eV": -2.05, "lower_mark_eV": -4.3, "upper_mark_eV": -0.6}, "Nb 4d": {"electrons_per_atom": 4.4, "centre_eV": -2.06, "lower_mark_eV": -3.8, "upper_mark_eV": -0.8}, "In 5s": {"electrons_per_atom": 1.0, "centre_eV": -6.6, "lower_mark_eV": -8.7, "upper_mark_eV": -3.4}, "In 5p": {"electrons_per_atom": 2.4, "centre_eV": -3.06, "lower_mark_eV": -6.6, "upper_mark_eV": -0.7}}, "states_at_the_fermi_level_per_eV_per_atom": 0.48, "mean_states_per_eV_per_atom_in_ranges_from_the_fermi_level": {"−1.5 to 0 eV": 0.92, "−0.3 to 0 eV": 0.43, "0 to 0.3 eV": 0.57, "0 to 1.5 eV": 0.68}, "shares_at_the_fermi_level_percent": {"Ta 5d": 62, "Nb 4d": 20, "In 5p": 8, "In 5s": 1, "the rest": 9}, "states_at_the_fermi_level_per_eV_per_atom_of_its_element": {"Ta 5d": 0.59, "Nb 4d": 0.38, "In 5s": 0.013, "In 5p": 0.16}}, "structure": {"cell": {"a": 3.436, "c": 6.36}, "sites": [["Ta", "2g", 0, 0, 0.2283], ["Nb", "1c", 0.5, 0.5, 0], ["In", "1d", 0.5, 0.5, 0.5]], "relaxed_in": "r²SCAN", "starting_structure": "a calculated one from the Alexandria database"}, "ground_state": {"method": "r²SCAN", "program": "our DFT code", "energy_above_hull_meV_per_atom": 44, "magnetic_order": "none"}, "notes_on_the_results": {"notes": ["Within 1.5 eV of the Fermi level the density of states, per eV and atom and averaged over about 0.1 eV, is highest (1.65) at −1.30 eV. It stays above half of that from −1.93 to −0.88 eV, which reaches beyond those 1.5 eV. Within 1.5 eV of the Fermi level it is lowest (0.43) at −0.10 eV."]}, "run_times": {"this_property": ["Our DFT code, r²SCAN single point with density of states (4 atoms, 600 k-points, 3,971-point k-mesh for the density of states): 22 s on 4 vCPUs (AMD EPYC)."]}}